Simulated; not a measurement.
{"formula": "Ag2ZnScF7", "space_group": "Imm2", "property": "band gap under pressure", "method": {"name": "r²SCAN, from cells of slightly less and more volume with the shape and atoms relaxed, at 0 K", "program": "dft", "known_error": "In our tests of r²SCAN on nine mostly stiff crystals without moments, the gap's dE/d ln V was on average 1.0 eV from the measured one and its dE/dP 7 meV per GPa, though a soft crystal's error per GPa can be many times that."}, "notes": ["The remaining notes are on the crystal's structure and ground state.", "r²SCAN puts Cu's and Ag's filled d levels too high, so such a compound's gap is typically 1 to 2 eV too narrow, and can close."], "caution": "Some of these results are doubtful; see the notes after them.", "values": {"gap_slope_with_pressure_meV_per_GPa": -34.5, "gap_slope_with_log_volume_eV": 2.36, "least_direct_gap_slope_with_log_volume_eV": 2.01, "hydrostatic_bulk_modulus_GPa": 68.4}, "structure": {"cell": {"a": 7.445, "b": 10.61, "c": 7.785}, "sites": [["Ag", "4c", 0.2431, 0, 0], ["Ag", "4d", 0, 0.2635, 0.2146], ["Zn", "4c", 0.2477, 0, 0.4661], ["Sc", "4d", 0, 0.2485, 0.7186], ["F", "2a", 0, 0, 0.3762], ["F", "2b", 0, 0.5, 0.0489], ["F", "4d", 0, 0.1552, 0.948], ["F", "4d", 0, 0.3474, 0.4932], ["F", "8e", 0.1979, 0.133, 0.6458], ["F", "8e", 0.1999, 0.3663, 0.7857]], "relaxed_in": "r²SCAN", "starting_structure": "a calculated one from the Materials Cloud three-dimensional crystals database, as copied in the data set Massive Atomic Diversity"}, "ground_state": {"method": "r²SCAN", "program": "dft", "energy_above_hull_meV_per_atom": 12, "band_gap_eV": 2.38, "magnetic_order": "none"}, "notes_on_the_results": {"notes": ["With 2% less and more volume (steps of 0.02 in ln V), and the shape and atoms relaxed, the pressure changes by +1.43 and −1.31 GPa, which is a bulk modulus of 68.4 GPa. Each 1% of volume changes a by 0.18%, b by 0.28% and c by 0.55%.", "The r²SCAN gap changes by −45 meV when squeezed and by +49 meV when stretched, so dE/d ln V is 2.36 eV and dE/dP is −34.5 meV per GPa.", "The least direct gap changes by −38 meV when squeezed and by +43 meV when stretched, so its dE/d ln V is 2.01 eV and its dE/dP is −29.5 meV per GPa.", "Its elastic constants didn't settle whether the structure is mechanically stable, and these results are for it with its symmetry kept."]}, "run_times": {"this_property": ["r²SCAN relaxation in a fixed cell, 6 runs (22 atoms, 5×5×5 k-mesh): from 16 s (1 step) to 37 s (4 steps) on 16 vCPUs (AMD EPYC), summing to 2.9 min.", "r²SCAN single point with band energies, 3 runs (22 atoms, 3×3×3 k-mesh, bands at 19 k-points): 17 to 26 s each on 4 vCPUs (AMD EPYC), summing to 61 s.", "Together these used 51 vCPU-minutes."]}}